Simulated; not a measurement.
{"formula": "Li4Cr3(CO3)6", "space_group": "P-1", "property": "relaxed structure and formation energy", "method": {"name": "r²SCAN+U (U = 1 eV on Cr)", "program": "dft", "known_error": "On oxides and halides with a U in our tests, it missed measured formation enthalpies by 0.03 eV per atom and volumes by 1% on average. Its competing phases and elements may have used any of our builds. Put on one zero, their energies agreed within 0.13 meV per atom in nine of ten, but about one magnetic run in fifty ended in another state."}, "notes": ["DFT took every step of the relaxation. No distortion of lower symmetry was looked for, except any that an order of spins or orbitals brings, so the crystal may be unstable against one.", "The hull is built from a list of measured and predicted phases of these elements, in the same method. Most of those were relaxed by a learned potential and then loosely by DFT, which in a few left the potential's cell as it was.", "The energies of the metals with a U, and of O₂, F₂ and Cl₂, each have a shift that is fitted to measured formation enthalpies.", "A label such as Li1 counts that element's sites, in the structure's order.", "The formation energy is relative to bcc Li, Cr's fitted energy, graphite and O₂'s fitted energy.", "In our tests on oxides, the gap in r²SCAN with a U missed measured ones by 0.5 eV on average, and was about as often too wide as too narrow.", "r²SCAN+U can choose the wrong magnetic order, or give one to a crystal that really has none."], "caution": "Some of these results are doubtful; see the notes after them.", "values": {"formation_energy_eV_per_atom": -1.895, "energy_above_hull_meV_per_atom": 65, "band_gap_eV": 0.18, "gap_is_direct": false, "least_direct_gap_eV": 0.36, "density_g_per_cm3": 2.97, "volume_Å3_per_atom": 9.82, "magnetic_order": "ferromagnetic", "kind_of_order_is_decided_in_this_method": false, "net_moment_μB_per_formula_unit": 10.0, "dimensions_of_bonding": 3, "is_polar": false, "nearest_neighbours_Å": {"C–O": 1.26, "Li–O": 1.89, "Cr–O": 1.94}, "neighbours": {"Li1": "4 O at 1.89 to 1.99 Å [LiO₄ tetrahedron, angles 98 to 130°]", "Li2": "4 O at 1.95 to 2.06 Å [LiO₄, with angles of 94 to 135°]", "Cr1": "6 O (2 at 2.01, 2 at 2.06 and 2 at 2.41 Å) [CrO₆ octahedron, uneven bonds, angles 83 to 97°]", "Cr2": "6 O at 1.94 to 2.04 Å [CrO₆ octahedron, angles 85 to 94°]", "C1, C2 and C3": "3 O at 1.26 to 1.30 Å", "O1, O2, O3, O6, O7 and O9": "1 C at 1.26 to 1.29 Å, 1 Cr at 1.98 to 2.06 Å and 1 Li at 1.89 to 2.06 Å", "O4": "1 C at 1.29 Å, 2 Li at 1.92 and 1.97 Å and 1 Cr at 2.41 Å", "O5 and O8": "1 C at 1.27 to 1.30 Å and 1 Cr at 1.94 to 2.01 Å (C–O–Cr 126°)"}, "shortest_distances_of_other_pairs_Å": {"Li–Li": 2.49, "Li–Cr": 3.28}, "lowest_mixture_of_other_formulas": [{"formula": "LiCr(CO3)2", "space_group": "R-3", "share_of_atoms": 0.806, "formation_energy_eV_per_atom": -1.935, "structure_is_from": "the Materials Project"}, {"formula": "Li2CO3", "space_group": "C2/c", "share_of_atoms": 0.145, "formation_energy_eV_per_atom": -2.098, "structure_is_from": "the Materials Project"}, {"formula": "Cr2O3", "space_group": "R-3c", "share_of_atoms": 0.04, "formation_energy_eV_per_atom": -2.375, "structure_is_from": "the Materials Project"}, {"formula": "C", "share_of_atoms": 0.008}], "energy_above_that_mixture_meV_per_atom": 65}, "structure": {"cell": {"a": 4.702, "b": 6.581, "c": 12.082, "alpha": 102.73, "beta": 83.81, "gamma": 123.4}, "sites": [["Li", "2i", 0.2003, 0.56, 0.9194], ["Li", "2i", 0.4954, 0.7744, 0.3881], ["Cr", "1a", 0, 0, 0], ["Cr", "2i", 0.3573, 0.6948, 0.6648], ["C", "2i", 0.0553, 0.2486, 0.4774], ["C", "2i", 0.2491, 0.3971, 0.2025], ["C", "2i", 0.4034, 0.8901, 0.1436], ["O", "2i", 0.0041, 0.3625, 0.5698], ["O", "2i", 0.0197, 0.5938, 0.7878], ["O", "2i", 0.168, 0.8607, 0.6039], ["O", "2i", 0.1786, 0.7637, 0.0627], ["O", "2i", 0.3096, 0.0867, 0.8662], ["O", "2i", 0.3356, 0.326, 0.1064], ["O", "2i", 0.3201, 0.2356, 0.4679], ["O", "2i", 0.3282, -0.0086, 0.2376], ["O", "2i", 0.4382, 0.4743, 0.2914]], "relaxed_in": "r²SCAN+U (U = 1 eV on Cr)", "before_relaxation": {"source": "a calculated one from the Materials Project", "space_group": "P-1", "cell": {"a": 4.709, "b": 6.067, "c": 12.081, "alpha": 100.54, "beta": 90.04, "gamma": 112.65}, "sites": [["Li", "2i", 0.2425, 0.4982, 0.9286], ["Li", "2i", 0.3993, 0.807, 0.3875], ["Cr", "1a", 0, 0, 0], ["Cr", "2i", 0.3351, 0.672, 0.6682], ["C", "2i", 0.1196, 0.2454, 0.4703], ["C", "2i", 0.2183, 0.429, 0.1989], ["C", "2i", 0.456, 0.9036, 0.1372], ["O", "2i", 0.0566, 0.3476, 0.5658], ["O", "2i", 0.0602, 0.5734, 0.7935], ["O", "2i", 0.0849, 0.8455, 0.6143], ["O", "2i", 0.2409, 0.8003, 0.054], ["O", "2i", 0.278, 0.1053, 0.8729], ["O", "2i", 0.3118, 0.375, 0.103], ["O", "2i", 0.3869, 0.225, 0.4623], ["O", "2i", 0.3914, 0.009, 0.2333], ["O", "2i", 0.3998, 0.4989, 0.2918]]}}, "notes_on_the_results": {"notes": ["The crystal's relaxation moved far from the starting structure.", "Through its 4 O, Li1 shares an edge with 1 Li, and corners with 4 Cr and 4 C. Through its 4 O, Li2 shares corners with 4 Cr and 4 C. Through its 6 O, Cr1 shares corners with 6 Li and 6 C. Through its 6 O, Cr2 shares corners with 5 Li and 6 C. Through their 3 O, C1 and C2 each share corners with 3 Li and 3 Cr. Through its 3 O, C3 shares corners with 2 Li and 3 Cr.", "Started from a learned potential's guess instead, DFT ends with 28 of the 31 atoms over 0.15 Å from the places that are given, by up to 0.84 Å for Li, in a cell that is strained by up to 21%. That is 23 meV lower for all 31 atoms together, though on another k-mesh.", "No other structure of this formula was found to lie lower.", "The magnetic order is undecided, since the lowest states are too close to rank with confidence.", "Occupations of the d shells' natural orbitals, out of 1 for each spin, with U = 1 eV on Cr: Cr1, majority 0.99, 0.98 × 2, 0.94, 0.22 and minority 0.16, 0.08, 0.05, 0.03 × 2; Cr2, majority 0.98 × 3, 0.31, 0.28 and minority 0.23, 0.21, 0.08, 0.07 × 2.", "The electrons with a U may settle in several states, and this is the lowest that a search found in this cell.", "The band gap is indirect, from the zone-boundary point k = (0, 0.5, 0) to the zone-boundary point k = (0.5, 0, 0). Both edges of the gap belong to the majority spin. The least direct gap within one spin lies at the zone-boundary point k = (0.5, 0, 0). Here k is in the reciprocal axes of the conventional cell."]}, "run_times": {"relaxation_and_ground_state": ["The learned potential PET-OMat, first guess at the structure, which DFT may not use (31 atoms): 11 s on 4 vCPUs (Intel Xeon).", "r²SCAN+U single point, 67 runs: from 10 s (31 atoms, 24 k-points, spin-polarised, light settings) to 3.5 min (124 atoms, 32 k-points, spin-polarised, light settings) on 16 vCPUs, summing to 54 min.", "r²SCAN+U search for the lowest filling of the orbitals, 4 runs (31 atoms, spin-polarised, light settings): from 22 s (9 k-points) to 64 s (12 k-points) on 4 vCPUs (Intel Xeon), summing to 2.9 min.", "r²SCAN+U relaxation, 7 runs (spin-polarised): from 14 s (31 atoms, 32 k-points, 2 steps) to 5.6 min (31 atoms, 160 k-points, 10 steps) on 16 vCPUs, summing to 14 min.", "r²SCAN+U single point with band energies, 2 runs (31 atoms, 160 k-points, spin-polarised): 63 s (bands at 21 k-points) and 69 s (bands at 206 k-points) on 16 vCPUs (Intel Xeon).", "Together these used 19 vCPU-hours."]}}